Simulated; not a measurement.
{"formula": "La5Pd2In", "space_group": "I4/mcm", "property": "plasma frequency and Fermi velocity", "method": {"name": "r²SCAN", "program": "The DFT code and BoltzTraP2 26.3.1", "known_error": "In our tests on 28 metals, its plasma frequencies missed the measured ones by 13% in the median and were mostly too high, most of all in the magnets Fe and FeSn, at 1.7 and 2.6 times the measured."}, "notes": ["BoltzTraP2 interpolated the bands from 728 irreducible k-points. The sums over the Fermi surface are at 300 K, without spin–orbit coupling. The plasma frequency is Drude's, unscreened. All electrons are taken to have one mean free path λ, which isn't calculated. Correlations that make electrons heavier are left out.", "These are the figures of the magnetic order that is given, and can change much with that order."], "caution": "The crystal's structure or ground state is in some doubt; see the notes after the results.", "structure": {"cell": {"a": 8.266, "c": 14.04}, "sites": [["La", "4c", 0, 0, 0], ["La", "16l", 0.1587, 0.6587, 0.1409], ["Pd", "8h", 0.3681, 0.8681, 0], ["In", "4a", 0, 0, 0.25]], "relaxed_in": "r²SCAN", "starting_structure": "a calculated one from the Alexandria database"}, "values": {"plasma_frequency_eV": 1.97, "rms_fermi_velocity_1e5_m_per_s": 2.37, "resistivity_times_mean_free_path_1e-16_ohm_m2": 32.1, "lowest_plasma_frequency_eV": 1.87, "highest_plasma_frequency_eV": 2.02, "resistivity_times_mean_free_path_along_best_axis_1e-16_ohm_m2": 31.1, "resistivity_times_mean_free_path_along_worst_axis_1e-16_ohm_m2": 34.2, "spin_polarisation_of_current_percent": 4}, "ground_state": {"method": "r²SCAN", "program": "dft", "energy_above_hull_meV_per_atom": 17, "magnetic_order": "ferromagnetic", "kind_of_order_is_decided_in_this_method": false}, "notes_on_the_results": {"notes": ["The plasma frequency is 2.02 eV in the ab plane and 1.87 along c, with a root mean square of 1.97.", "The resistivity times λ is 31.1 × 10⁻¹⁶ Ω m² in the ab plane and 34.2 along c, with a harmonic mean of 32.1.", "The mean plasma frequency is 1.42 eV for the majority spin and 1.37 eV for the minority spin, which add in squares. In these sums the two spins have 0.40 and 0.40 states per eV and atom, with root-mean-square velocities of 2.41 and 2.32 × 10⁵ m/s. With one relaxation time, the current's spin polarisation is 4%, in favour of the majority spin.", "The remaining notes are on the crystal's structure and ground state.", "The magnetic order is undecided, since the lowest states are too close to rank with confidence. DFT often gives a metal weak moments that the real one lacks, so this one's may not be real."]}, "run_times": {"this_property": ["r²SCAN single point with band energies, 10 runs (16 atoms, 200 k-points, spin-polarised): from 80 s (bands at 27 k-points) to 5.8 min (bands at 320 k-points) on 16 vCPUs, summing to 35 min.", "BoltzTraP2, band interpolation and Boltzmann transport, 5 runs (16 atoms, 24 bands): from 5 s (27 irreducible k-points) to 11 s (728 irreducible k-points) on 4 vCPUs (AMD EPYC), summing to 34 s.", "Together these used 9.4 vCPU-hours."]}}